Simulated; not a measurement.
{"formula": "BaAgSF", "space_group": "P4/nmm", "property": "surface energy and band edges", "of": {"face": "(1 0 2)", "termination": "AgF, with BaS at 0.50 Å beneath it as cut"}, "method": {"name": "r²SCAN on a slab, with HSE06 for the band edges that are marked so", "program": "dft", "known_error": "In our tests on ten faces, ionisation energies were on average 0.4 eV off in HSE06 and 0.8 in r²SCAN, and up to 1.1 and 1.7 too low (MgO), and seven faces' affinities 0.3 and 0.4 eV off on average, and up to 0.9 and 1.2; the surface energy is untested."}, "notes": ["The band edges are the crystal's own, and leave out the face's states in the gap.", "The cut breaks 7.5 Ba–S (3.35 Å), 3.7 Ag–S (2.69 Å) and 3.7 Ba–F (2.63 Å) bonds per nm², besides 3.7 Ag–Ag (3.00 Å) contacts, for the two new faces together.", "The slab is bare and stoichiometric. A learned potential (PET-OMat) chose its cut and starting positions, from which r²SCAN relaxed it, with its middle held. A reconstruction may have been missed.", "The remaining notes are on the crystal's structure and ground state.", "r²SCAN puts Cu's and Ag's filled d levels too high, so such a compound's gap is typically 0.6 to 1.1 eV too narrow, and can close."], "structure": {"origin_choice": 2, "cell": {"a": 4.245, "c": 9.37}, "sites": [["Ag", "2a", 0.75, 0.25, 0], ["Ba", "2c", 0.25, 0.25, 0.3339], ["S", "2c", 0.25, 0.25, 0.8239], ["F", "2b", 0.75, 0.25, 0.5]], "relaxed_in": "r²SCAN", "starting_structure": "a calculated one from the Materials Project", "slab": {"atoms": 48, "thickness_A": 18.9, "surface_cell": {"a": 4.24, "b": 12.64, "gamma": 90.0}}}, "values": {"surface_energy_J_per_m2": 0.49, "ionisation_energy_eV": 4.28, "electron_affinity_eV": 2.37, "ionisation_energy_hse06_eV": 4.68, "electron_affinity_hse06_eV": 2.15, "gap_at_face_eV": 1.57, "filled_surface_states_above_valence_top_eV": 0.33, "tensile_surface_stress_averaged_over_directions_N_per_m": 0.6, "outer_atoms_move_out_from_slab_middle_A": {"F": 0.02, "Ag": -0.42}}, "ground_state": {"method": "r²SCAN", "program": "dft", "energy_above_hull_meV_per_atom": 0, "magnetic_order": "none"}, "run_times": {"this_property": ["The learned potential PET-OMat, first guess at the structure, which DFT may not use (8 atoms): 9 s on 4 vCPUs (Intel Xeon).", "The learned potential PET-OMat, screening and relaxations of candidate slabs, 3 runs (at most 128 atoms): from 82 s (1 face) to 4.6 min (12 faces) on 16 vCPUs (AMD EPYC), summing to 7.3 min.", "r²SCAN relaxation in a fixed cell, 8 runs (8 k-points, cell with vacuum): from 18 s (24 atoms, 6 steps) to 42 s (48 atoms, 5 steps) on 16 vCPUs (AMD EPYC), summing to 3.4 min.", "r²SCAN single point, 5 runs (cell with vacuum): from 14 s (40 atoms, 15 k-points) to 30 s (48 atoms, 10 k-points) on 16 vCPUs (AMD EPYC), summing to 1.7 min.", "r²SCAN single point, 10 runs: from 7 s (8 atoms, 80 k-points) to 47 s (24 atoms, 10 k-points, cell with vacuum) on 4 vCPUs (AMD EPYC), summing to 4.0 min.", "r²SCAN single point with band energies, 4 runs (bands at 21 k-points, cell with vacuum): from 28 s (40 atoms, 15 k-points) to 53 s (48 atoms, 10 k-points) on 16 vCPUs (AMD EPYC), summing to 2.6 min.", "r²SCAN single point with band energies, 2 runs (8 atoms, bands at 1 k-point): 5 s (75 k-points) and 6 s (64 k-points) on 4 vCPUs (AMD EPYC).", "HSE06 single point, 5 runs: from 13 s (8 atoms, 64 k-points) to 41 s (24 atoms, 6 k-points, cell with vacuum) on 16 vCPUs (AMD EPYC), summing to 2.7 min.", "Together these used 5.0 vCPU-hours.", "These runs were for 4 cuts of its faces together."]}}